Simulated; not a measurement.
{"formula": "La3SnO6", "space_group": "R-3", "property": "dielectric response", "method": {"name": "r²SCAN perturbation theory, at 0 K", "program": "dft", "known_error": "In our tests against measurements, in r²SCAN, electronic permittivities of main-group and closed-shell compounds were typically 4% too high (65 crystals)."}, "notes": ["The indices and the reflectance, at normal incidence, hold well below the gap and above the vibrations, and the polarisability is by Clausius and Mossotti's relation. A single permittivity is a mean over directions, and the single index and the reflectance follow from the mean electronic permittivity. The principal indices are listed lowest first, and the birefringence is their spread.", "Tensors have x along a and y in the plane of a and b, and a Born tensor is that of the atom at its site's listed position, with a row for each direction of the field. An element's sites are numbered in the structure's order.", "The listed frequencies are harmonic, at Γ and transverse, with each degenerate set given once, and a negative one is imaginary. Stability away from Γ wasn't calculated.", "The values leave out spin–orbit coupling.", "The remaining notes are on the crystal's structure and ground state.", "The gap in r²SCAN is typically 20 to 30% too narrow, by our tests."], "values": {"static_permittivity": null, "electronic_permittivity": 4.31, "ionic_permittivity": null, "refractive_index": 2.08, "principal_refractive_indices": [2.048, 2.091, 2.091], "birefringence": 0.043, "reflectance_below_the_gap": 0.122, "electronic_polarisability_Å3_per_formula_unit": 21.9, "static_permittivity_tensor": null, "electronic_permittivity_tensor": [[4.37, 0, 0], [0, 4.37, 0], [0, 0, 4.19]], "born_charges_e": [{"site": "La", "mean": 4.0, "tensor": [[3.91, 0.15, 0.13], [0.21, 3.99, -0.14], [0.04, -0.08, 4.09]]}, {"site": "Sn1", "mean": 4.09, "tensor": [[3.89, 0.01, 0], [-0.01, 3.89, 0], [0, 0, 4.47]]}, {"site": "Sn2", "mean": 3.37, "tensor": [[4.27, 0.04, 0], [-0.04, 4.27, 0], [0, 0, 1.56]]}, {"site": "O1", "mean": -2.48, "tensor": [[-2.78, 0.04, -0.2], [0.04, -2.68, 0.4], [-0.09, 0.3, -1.97]]}, {"site": "O2", "mean": -2.76, "tensor": [[-2.53, 0.09, 0.14], [0.04, -2.62, 0.4], [0.12, 0.54, -3.13]]}], "infrared_active_frequencies_cm-1": [-114, -112, 76, 78, 106, 130, 149, 168, 197, 216, 259, 293, 308, 308, 324, 333, 421, 434, 486, 517], "permittivity_that_each_adds": null, "other_optical_frequencies_cm-1": [99, 119, 121, 139, 181, 193, 205, 251, 274, 295, 314, 328, 350, 368, 397, 424, 521, 568], "highest_polar_longitudinal_frequency_cm-1": 565}, "structure": {"cell": {"a": 10.299, "c": 11.44}, "sites": [["La", "18f", 0.0394, 0.2662, 0.203], ["Sn", "3a", 0, 0, 0], ["Sn", "3b", 0, 0, 0.5], ["O", "18f", 0.0274, 0.1756, 0.8899], ["O", "18f", 0.0363, 0.2359, 0.4068]], "relaxed_in": "r²SCAN", "starting_structure": "a calculated one from the Alexandria database"}, "ground_state": {"method": "r²SCAN", "program": "dft", "energy_above_hull_meV_per_atom": 104, "magnetic_order": "none"}, "notes_on_the_results": {"notes": ["The static permittivity is too unsure to count as a result. A vibration at Γ is imaginary, at 114i cm⁻¹, so in r²SCAN the crystal would distort, unless zero-point motion or heat holds it. The ions' response holds only at a minimum. From the electrons and the real vibrations alone, the static permittivity would be 16.1 in the plane of a and b and 14.2 along c, with a mean of 15.4.", "The lowest optical vibration's kinetic energy is 53% Sn and 44% O, and the highest one's 99% O.", "By site, the lowest vibration's kinetic energy is 52% Sn2 and 43% O2.", "The structure's symmetry forbids piezoelectricity."]}, "run_times": {"this_property": ["r²SCAN DFPT Γ-point phonons, permittivity and Born charges with their ground state (20 atoms, 54 k-points, further k-points of its own for the field's response): 74 s on 16 vCPUs (AMD EPYC)."]}}